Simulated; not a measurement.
{"formula": "ScMg2Zr", "space_group": "P4mm", "property": "relaxed structure and formation energy", "method": {"name": "r²SCAN", "program": "dft", "known_error": "On alloys and other crystals with few anions or none in our tests, it missed measured formation enthalpies by 0.05 eV per atom and volumes by 1.5% on average. Its competing phases and elements may have used one too. Put on one zero, their energies agreed within 0.13 meV per atom in nine of ten, but about one magnetic run in fifty ended in another state."}, "notes": ["A learned potential took the relaxation's first steps, and DFT finished it. No distortion of lower symmetry was looked for, except any that an order of spins or orbitals brings, so the crystal may be unstable against one.", "The hull is built from a list of measured and predicted phases of these elements, in the same method. Most of those were relaxed by a learned potential and then loosely by DFT, which in a few left the potential's cell as it was.", "In our tests the cohesive energies of 22 transition metals missed by 0.4 eV per atom on average, and a compound carries its elements' errors in proportion.", "The states at the Fermi level are averaged over about 0.1 eV.", "A label such as Mg1 counts that element's sites, in the structure's order.", "The formation energy is relative to hcp Sc (ferromagnetic in r²SCAN, unlike the real metal; the moments lower that metal by about 40 meV per Sc atom), hcp Mg and ω-Zr (lower in r²SCAN than its usual form).", "Our list of phases has no other structure of this formula, so none was compared."], "values": {"formation_energy_eV_per_atom": -0.057, "energy_above_hull_meV_per_atom": 0, "cohesive_energy_eV_per_atom": 3.34, "band_gap_eV": 0.0, "states_at_fermi_level_per_eV_per_atom": 0.39, "unenhanced_sommerfeld_coefficient_mJ_per_K2_per_mol_of_atoms": 0.92, "density_g_per_cm3": 3.31, "volume_Å3_per_atom": 23.15, "magnetic_order": "none", "dimensions_of_bonding": 3, "is_polar": true, "nearest_neighbours_Å": {"Mg–Mg": 3.12, "Sc–Zr": 3.13}, "neighbours": {"Sc": "4 Zr at 3.13 Å, 4 Sc at 3.24 Å and 4 Mg at 3.26 Å [cuboctahedron]", "Mg1": "8 Mg (4 at 3.12 and 4 at 3.24 Å) and 4 Zr at 3.21 Å [cuboctahedron]", "Mg2": "8 Mg (4 at 3.12 and 4 at 3.24 Å) and 4 Sc at 3.26 Å [cuboctahedron]", "Zr": "4 Sc at 3.13 Å, 4 Mg at 3.21 Å and 4 Zr at 3.24 Å [cuboctahedron]"}, "lowest_mixture_of_other_formulas": [{"formula": "Sc2Mg2Zr", "space_group": "I4/mmm", "share_of_atoms": 0.5, "formation_energy_eV_per_atom": -0.044, "structure_is_from": "Alexandria"}, {"formula": "MgZr", "space_group": "P4/nmm", "share_of_atoms": 0.3, "formation_energy_eV_per_atom": -0.023, "structure_is_from": "OQMD"}, {"formula": "ScMg3", "space_group": "P6_3/mmc", "share_of_atoms": 0.2, "formation_energy_eV_per_atom": -0.033, "structure_is_from": "the Materials Project"}], "energy_above_that_mixture_meV_per_atom": -22}, "structure": {"cell": {"a": 3.242, "c": 8.81}, "sites": [["Sc", "1a", 0, 0, 0], ["Mg", "1a", 0, 0, 0.4974], ["Mg", "1b", 0.5, 0.5, 0.7377], ["Zr", "1b", 0.5, 0.5, 0.2418]], "relaxed_in": "r²SCAN", "before_relaxation": {"source": "a calculated one from the Alexandria database", "space_group": "P4mm", "cell": {"a": 3.231, "c": 8.868}, "sites": [["Sc", "1a", 0, 0, 0], ["Mg", "1a", 0, 0, 0.4943], ["Mg", "1b", 0.5, 0.5, 0.7383], ["Zr", "1b", 0.5, 0.5, 0.2403]]}}, "notes_on_the_results": {"notes": ["The relaxed crystal is itself among the listed phases, one from Alexandria.", "No lower state came from starting with parallel or opposed spins."]}, "run_times": {"relaxation_and_ground_state": ["The learned potential PET-MAD, first guess at the structure, which DFT may not use (4 atoms): 8 s on 4 vCPUs (AMD EPYC).", "r²SCAN single point, 11 runs: from 5 s (4 atoms, 324 k-points, light settings) to 24 s (8 atoms, 200 k-points, spin-polarised, light settings) on 4 vCPUs (AMD EPYC), summing to 2.3 min.", "r²SCAN relaxation (4 atoms, 384 k-points, 6 steps): 14 s on 4 vCPUs (AMD EPYC).", "r²SCAN relaxation (4 atoms, 2,250 k-points, 4 steps): 14 s on 16 vCPUs (AMD EPYC).", "r²SCAN single point with band energies (4 atoms, 432 k-points, bands at 234 k-points): 13 s on 4 vCPUs (AMD EPYC).", "Together these used 15 vCPU-minutes."]}}